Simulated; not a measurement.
{"material": "perovskite BaTiO₃ with 3 Ca for Ba in 8 formula units, with its cations in a quasi-random order, stress-free", "wanted": "its permittivity, soft modes and gap, as a capacitor's dielectric", "series": ["perovskite BaTiO₃ with n times 1 Ca for Ba, with its cations in a quasi-random order, stress-free: the share changes", "perovskite ATiO₃ with 3 Ca for A in 8 formula units, with its cations in a quasi-random order, stress-free: A changes"], "method": "Plane-wave PAW DFT in VASP 6.6.1 (a patched build, r10), at 0 K and without spin, in a neutral periodic cell, Ba₅Ca₃Ti₈O₂₄. It has a cutoff of 600 eV, mostly the GW potentials, a correction for Pulay stress, and 8 k-points, moved a quarter of a step off Γ. Its cations' order is the one in that cell whose pair correlations are nearest to a random alloy's. The learned potential PET-MAD searched for distortions from 34 shaken starts, and PBEsol relaxed its lowest minimum. As the cell repeats, its added Ca atoms form endless sheets of sites under 4 Å apart. Each functional relaxed the atoms and the lattice itself, and went on downhill wherever a vibration at Γ was unstable, alone or with a strain, whose stiffness was taken from the learned potential. So only distortions with this cell's period were tried. Force constants are by central differences: along all 117 directions in PBEsol, and along the soft and polar ones (19 in r²SCAN+rVV10 and 20 in the LDA) in the others, with PBEsol's between the rest. Optical permittivities and Born charges are by perturbation theory, which VASP doesn't have for meta-GGAs. So each permittivity that is labelled r²SCAN+rVV10 has that functional's structure and forces, but PBEsol's optical part and Born charges on that structure. For fields of 1 MV/cm, the atoms are relaxed at fixed strain under the field's forces on their zero-field Born charges, with the symmetry that the field leaves. Gaps are on a finer mesh through Γ. A hybrid's is for the r²SCAN+rVV10 structure, as PBEsol's gap there plus the hybrid's change from it on a coarse mesh. The dielectric-dependent hybrid is PBE0 with its share of exact exchange set to 1 over PBEsol's mean optical permittivity there.", "definitions": "Permittivities are relative and at fixed strain, for one domain with classical ions at 0 K, and have no part from moving walls, hopping defects or carriers. a, b and c are the conventional axes of the ideal perovskite structure, as this cell deforms them. Where it shears them, values along a, b and c are along the three perpendicular directions that lie nearest to them. A mean is a third of the trace. A numerical range is for every force constant being 0.1 eV/Å² stiffer or softer, and a permittivity is given as over a value where a direction that carries a dipole is too flat to resolve. The permittivity between two fields is the change in electric displacement over the change in field, each applied to the relaxed cell. An axis's soft mode is the lowest transverse vibration that gives at least a tenth of the ions' permittivity along it, or else the one that gives most. Where several give about a tenth, a slight change in the forces can change which that is. A negative frequency is an imaginary one. A polar distortion is one that allows a polarisation which the ions on their ideal sites wouldn't, and may be only a dopant's off-centring. Shifts are from the nearest ideal sites, less the anions' mean shift. Their polarisation has no part from the electrons, and includes that of the atoms that move around a dopant or vacancy, which isn't ferroelectricity. Space groups hold within 0.012 Å, and coordinations are Hoppe's effective ones. A cell's framework is the bonds of the cations on Ti's sites, up to 1.3 times each one's mean length. The cell counts as its phase while it keeps most of the ideal framework's bonds, gains few others, and keeps roughly its shape, so it may be tilted, distorted, or rebuilt around a dopant.", "known_errors": ["Against measurements, where the first method is judged by marks that were set beforehand. In these checks alone, a cell with any polar distortion counts as having a 1/ε of 0, since none of the measured crystals is ferroelectric.", "1/ε of titanates and KTaO₃ at room temperature, in r²SCAN+rVV10, PBEsol and the LDA: 5 values are off by a mean 46%, 61% and 32%, or with signs −43%, −61% and −12% (mark 20%). That misses. Scored again afterwards, with each polar cell's own permittivity: 5 values are off by a mean 36%, 42% and 32%, or with signs −33%, −41% and −12%.", "1/ε of rutile, titanates and BaZrO₃ under 50 K, in r²SCAN+rVV10, PBEsol and the LDA: 6 values are off by a mean 32%, 49% and 31%, or with signs −27%, −49% and −2.7% (mark 20%). That misses.", "1/ε between undoped oxides or their axes, in r²SCAN+rVV10, PBEsol and the LDA: 20 changes are off by 23%, 24% and 26% of their mean size (mark 50%); the sign is right in 20, 20 and 20 of 20 (mark 80%). That passes. Scored again afterwards, with each polar cell's own permittivity: 20 changes are off by 24%, 26% and 26% of their mean size; the sign is right in 20, 19 and 20 of 20.", "1/ε with doping or alloying, in rutile, perovskites and MgO, where Al in rutile has only a sign, in r²SCAN+rVV10, PBEsol and the LDA: 7 changes are off by 132%, 122% and 136% of their mean size (mark 50%); the sign is right in 8, 5 and 7 of 10 (mark 80%). That misses. Scored again afterwards, with each polar cell's own permittivity: 7 changes are off by 62%, 72% and 63% of their mean size; the sign is right in 8, 6 and 7 of 10.", "Whether a crystal, alloy or strained film is ferroelectric when cold, in r²SCAN+rVV10, PBEsol and the LDA: it's right in 17, 15 and 17 of 19 (mark 80%). That passes.", "SrTiO₃'s permittivity between ±1 MV/cm at room temperature, from a fit that is probably extrapolated, and which of two directions in rutile a field lowers more, in r²SCAN+rVV10, PBEsol and the LDA: 1 value is off by 39%, 54% and 17%, or with signs 39%, 54% and 17% (mark 30%); the sign is right in 1, 1 and 1 of 1 (mark 100%). That misses.", "Undoped oxides' soft modes at room temperature, in r²SCAN+rVV10, PBEsol and the LDA: 11 values are off by a mean 17%, 27% and 15%, or with signs −14%, −27% and −9% (mark 15%). That misses.", "Undoped oxides' lattice constants at room temperature, in r²SCAN+rVV10, PBEsol and the LDA: 12 values are off by a mean 0.2%, 0.3% and 1.2%, or with signs −0.2%, −0.3% and −1.2% (mark 0.5%). That passes.", "Undoped oxides' optical permittivity, which for the first method is PBEsol's on its structure, in r²SCAN+rVV10, PBEsol and the LDA: 7 values are off by a mean 15%, 16% and 15%, or with signs 15%, 16% and 15% (mark 10%). That misses.", "Undoped oxides' gaps, mostly optical ones, in HSE06, the dielectric-dependent hybrid, r²SCAN+rVV10, PBEsol and the LDA: 18 values are off by a mean 8%, 6%, 29%, 42% and 40%, or with signs −2.6%, 3.0%, −29%, −42% and −40% (mark 10%); 11 changes are off by 38%, 20%, 38%, 48% and 43% of their mean size (mark 50%); the sign is right in 10, 11, 10, 9 and 10 of 11 (mark 80%). That passes.", "A ferroelectric cell's permittivity is that of one frozen domain. So a dopant or strain that makes it more polar can lower it here, and yet raise it at room temperature, by bringing the Curie point nearer. No such permittivity has a check against measurements.", "A finer k-mesh moved a soft mode's force constant by up to 0.1 eV/Å² in rutile, anatase and SrTiO₃, which is about 3% of a permittivity of 100, and 30% of one of 1,000. Equivalent axes can differ by as much. Four cases were repeated whole on finer meshes, which moved their gaps by under 1%.", "In the first 63 repeats in Quantum ESPRESSO, with other potentials, PBEsol's 1/ε differed by a median 3%. Soft crystals differed more: KTaO₃'s permittivity was about 330 here and 2,500 there, and BaO's 109 and 75.", "A doped cell is one arrangement, and not an average over them. So the arrangement, and the cell's shape, can decide the sign of a change, and of a trend with the share.", "The learned potential slightly favours polar forms. Of the first 135 cells that were searched again from another seed, two ended lower, by 1 and 4 meV per formula unit. "], "doubts": ["Some of these results are doubtful; see the notes after them."], "static_permittivity_along_a_b_c": {"r²SCAN+rVV10": [192, 26.3, 200], "PBEsol": [156, 25.1, 166], "LDA": [175, 30.8, 163]}, "mean_static_permittivity": {"r²SCAN+rVV10": 139, "PBEsol": 116, "LDA": 123}, "optical_permittivity_along_a_b_c": {"PBEsol on the r²SCAN+rVV10 structure": [6.17, 5.45, 6.16], "PBEsol": [6.12, 5.4, 6.11], "LDA": [6.27, 5.65, 6.26]}, "along c (the most polarisable axis in PBEsol)": {"static_permittivity's_numerical_range": {"r²SCAN+rVV10": [184, 218], "PBEsol": [154, 181], "LDA": [152, 178]}, "permittivity_between_fields_of_±1_MV_per_cm": {"r²SCAN+rVV10": 144, "PBEsol": 131, "LDA": 135}, "polarisation_gained_in_each_field_uC_per_cm2": {"r²SCAN+rVV10": [12.65, 12.65], "PBEsol": [11.53, 11.53], "LDA": [11.85, 11.85]}, "energy_stored_in_each_field_J_per_cm3": {"r²SCAN+rVV10": [5.44, 5.44], "PBEsol": [5.13, 5.13], "LDA": [5.43, 5.43]}}, "soft_mode_along_a_b_c_per_cm": {"r²SCAN+rVV10": [94, 172, 99], "PBEsol": [96, 171, 112], "LDA": [86, 174, 100]}, "its_share_of_the_ions'_permittivity": {"r²SCAN+rVV10": [0.55, 0.4, 0.19], "PBEsol": [0.28, 0.4, 0.14], "LDA": [0.38, 0.35, 0.18]}, "the_cell's_lowest_and_highest_optical_vibration_per_cm": {"PBEsol": [72, 808]}, "gap_eV": {"r²SCAN+rVV10": 2.33, "PBEsol": 1.94, "LDA": 1.91, "HSE06": 3.46, "dielectric-dependent hybrid": 3.46}, "dielectric-dependent_hybrid's_share_of_exact_exchange": 0.169, "space_group": {"r²SCAN+rVV10": "Pmm2, with a polar distortion", "PBEsol": "Pmm2, with a polar distortion", "LDA": "Pmm2, with a polar distortion"}, "a_b_c_A": {"r²SCAN+rVV10": [3.908, 4.05, 3.905], "PBEsol": [3.896, 4.056, 3.895], "LDA": [3.872, 3.976, 3.868]}, "angles_deg": {"r²SCAN+rVV10": [90.0, 90.0, 90.0], "PBEsol": [90.0, 90.0, 90.0], "LDA": [90.0, 90.0, 90.0]}, "volume_per_formula_unit_A3": {"r²SCAN+rVV10": 61.81, "PBEsol": 61.55, "LDA": 59.55}, "mean_polar_shift_of_Ti_along_a_b_c_A": {"r²SCAN+rVV10": [0.0, 0.198, 0.0], "PBEsol": [0.0, 0.212, 0.0], "LDA": [0.0, 0.173, 0.0]}, "polarisation_of_the_ions'_shifts_by_formal_charges_uC_per_cm2": {"r²SCAN+rVV10": 32.5, "PBEsol": 35.8, "LDA": 30.7}, "mean_angle_at_the_anions_that_join_octahedra_deg": {"r²SCAN+rVV10": 170.9, "PBEsol": 170.3, "LDA": 171.6}, "what_explains_them_in_r²SCAN+rVV10": {"by_element": {"Ca": {"mean_bond_A": 2.599, "shortest_bond_A": 2.427, "coordination": 8.7, "largest_shift_A": 0.46, "mean_PBEsol_born_charge_along_a_b_c_e": [2.55, 2.59, 2.56]}, "Ba": {"mean_bond_A": 2.818, "shortest_bond_A": 2.722, "coordination": 11.8, "largest_shift_A": 0.15, "mean_PBEsol_born_charge_along_a_b_c_e": [2.73, 2.89, 2.71]}, "Ti": {"mean_bond_A": 1.937, "shortest_bond_A": 1.813, "coordination": 5.3, "largest_shift_A": 0.23, "mean_PBEsol_born_charge_along_a_b_c_e": [6.86, 5.44, 6.84]}, "O": {"largest_shift_A": 0.12, "mean_PBEsol_born_charge_along_a_b_c_e": [-3.17, -2.74, -3.16]}}, "framework's_bonds": {"ideal": 48, "lost": 0, "new": 0}, "valence_edge": {"over_the_mean_potential_at_the_oxygen_cores_eV": 122.28, "elements'_shares": {"O": 0.99}}, "conduction_edge": {"over_the_mean_potential_at_the_oxygen_cores_eV": 124.61, "elements'_shares": {"Ti": 0.96}}}, "changes": {"from": "perovskite BaTiO₃, stress-free", "1000 over the mean static permittivity": {"r²SCAN+rVV10": -13.3, "PBEsol": -9.2, "LDA": -3.1, "methods_agree_on_the_sign": "yes"}, "the permittivity between fields of ±1 MV/cm along the most polarisable axis": {"r²SCAN+rVV10": 90.6, "PBEsol": 64.6, "LDA": -124.0, "methods_agree_on_the_sign": "no"}, "the gap, in eV": {"r²SCAN+rVV10": -0.42, "PBEsol": -0.38, "LDA": -0.22, "HSE06": -0.41, "dielectric-dependent hybrid": -0.42, "methods_agree_on_the_sign": "yes"}}, "r²SCAN+rVV10_structure": {"cell_A": [[7.815, 0.0, 0.0], [0.0, 8.1, 0.0], [0.0, 0.0, 7.811]], "fractional_positions": {"Ca": "0.0000 0.0385 0.0000; 0.5000 0.0341 0.0000; 0.5000 0.5465 0.0000", "Ba": "0.0000 0.0047 0.5000; 0.0000 0.5048 0.0000; 0.0000 0.5049 0.5000; 0.5000 0.0017 0.5000; 0.5000 0.5074 0.5000", "Ti": "0.2536 0.2610 0.2449; 0.2536 0.2610 0.7551; 0.2500 0.7667 0.2431; 0.2500 0.7667 0.7569; 0.7464 0.2610 0.2449; 0.7464 0.2610 0.7551; 0.7500 0.7667 0.2431; 0.7500 0.7667 0.7569", "O": "0.2461 0.2306 0.0000; 0.0000 0.2420 0.2439; 0.2473 0.9904 0.2350; 0.2532 0.2438 0.5000; 0.0000 0.2420 0.7561; 0.2473 0.9904 0.7650; 0.2583 0.7346 0.0000; 0.0000 0.7437 0.2452; 0.2606 0.4864 0.2407; 0.2503 0.7489 0.5000; 0.0000 0.7437 0.7548; 0.2606 0.4864 0.7593; 0.7539 0.2306 0.0000; 0.5000 0.2302 0.2376; 0.7527 0.9904 0.2350; 0.7468 0.2438 0.5000; 0.5000 0.2302 0.7624; 0.7527 0.9904 0.7650; 0.7417 0.7346 0.0000; 0.5000 0.7458 0.2429; 0.7394 0.4864 0.2407; 0.7497 0.7489 0.5000; 0.5000 0.7458 0.7571; 0.7394 0.4864 0.7593"}}, "notes_on_the_results": {"doubts": ["In r²SCAN+rVV10, PBEsol and the LDA the cell is polar, so its permittivity may be a frozen ferroelectric's, and far from that at room temperature."]}, "run_times": ["a search with the learned potential PET-MAD, 3 runs (20 to 40 atoms): 81 to 190 s each on 16 vCPUs (AMD EPYC).", "PBEsol relaxation in VASP, 2 runs (40 atoms): 160 to 495 s each on 32 vCPUs (AMD EPYC, Intel Xeon).", "PBEsol forces on displaced atoms in VASP, 5 runs (40 atoms): 1,065 to 2,139 s each on 32 vCPUs (AMD EPYC, Intel Xeon).", "r²SCAN+rVV10 relaxation in VASP (40 atoms): 1,925 s on 32 vCPUs (AMD EPYC).", "PBEsol permittivity and Born charges by perturbation theory in VASP, 2 runs (40 atoms): 2,018 to 2,184 s each on 32 vCPUs (AMD EPYC).", "r²SCAN+rVV10 forces on displaced atoms in VASP, 5 runs (40 atoms): 1,013 to 1,355 s each on 32 vCPUs (AMD EPYC, Intel Xeon).", "r²SCAN+rVV10 relaxation under constant forces in VASP, 2 runs (40 atoms): 940 to 1,796 s each on 32 vCPUs (AMD EPYC, Intel Xeon).", "r²SCAN+rVV10 levels on a fine mesh in VASP (40 atoms): 825 s on 32 vCPUs (AMD EPYC).", "PBEsol relaxation under constant forces in VASP (40 atoms): 435 s on 32 vCPUs (AMD EPYC).", "PBEsol levels on a fine mesh in VASP, 2 runs (40 atoms): 535 to 580 s each on 32 vCPUs (AMD EPYC).", "LDA relaxation in VASP (40 atoms): 758 s on 32 vCPUs (AMD EPYC).", "LDA forces on displaced atoms in VASP, 4 runs (40 atoms): 312 to 1,164 s each on 32 vCPUs (AMD EPYC, Intel Xeon).", "LDA permittivity and Born charges by perturbation theory in VASP (40 atoms): 1,828 s on 32 vCPUs (AMD EPYC).", "LDA relaxation under constant forces in VASP (40 atoms): 446 s on 32 vCPUs (AMD EPYC).", "LDA levels on a fine mesh in VASP (40 atoms): 692 s on 32 vCPUs (AMD EPYC).", "HSE06 single point in VASP, 3 runs (20 to 40 atoms): 410 to 986 s each on 32 vCPUs (AMD EPYC, Intel Xeon).", "dielectric-dependent hybrid single point in VASP (40 atoms): 841 s on 32 vCPUs (Intel Xeon).", "PBEsol relaxation in VASP, 6 runs (20 atoms): 103 to 265 s each on 16 vCPUs (AMD EPYC, Intel Xeon).", "PBEsol forces on displaced atoms in VASP, 4 runs (20 atoms): 582 to 845 s each on 16 vCPUs (AMD EPYC).", "r²SCAN+rVV10 relaxation in VASP, 2 runs (20 atoms): 628 to 630 s each on 16 vCPUs (AMD EPYC).", "PBEsol permittivity and Born charges by perturbation theory in VASP, 2 runs (20 atoms): 872 to 1,120 s each on 16 vCPUs (AMD EPYC, Intel Xeon).", "r²SCAN+rVV10 forces on displaced atoms in VASP, 5 runs (20 atoms): 498 to 1,066 s each on 16 vCPUs (AMD EPYC, Intel Xeon).", "LDA relaxation in VASP, 2 runs (20 atoms): 141 to 174 s each on 16 vCPUs (AMD EPYC, Intel Xeon).", "LDA forces on displaced atoms in VASP, 3 runs (20 atoms): 151 to 623 s each on 16 vCPUs (AMD EPYC).", "PBEsol levels on a fine mesh in VASP, 2 runs (20 atoms): 107 to 291 s each on 16 vCPUs (AMD EPYC, Intel Xeon)."]}